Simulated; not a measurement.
{"formula": "Ba3CdTa2O9", "space_group": "P-3m1", "property": "point defect", "of": {"defect": "O vacancy", "site": ["O", "6i", 0.1767, 0.8233, 0.6864]}, "method": {"name": "r²SCAN supercell at one k-point, searched from several starting structures in PBEsol, corrected for its size, and set against HSE06's band edges", "program": "VASP 6.6.1, with our DFT code for the band edges and the permittivity, and pydefect 0.10.1 for the correction", "known_error": "Seven anion vacancies' levels were 0.6 eV from measured ones on average; formation energies were 0.5 eV off for Schottky and Frenkel pairs, nearly all in halides, and a like calculation of neutral oxygen vacancies was 0.8 eV off."}, "notes": ["The remaining notes are on the crystal's structure and ground state.", "In a wide-gap oxide of Ti, V, Nb, Ta, Mo or W, the gap in r²SCAN is typically 0 to 15% below the measured edge of absorption, by our tests.", "With spin–orbit coupling a gap in r²SCAN is usually too narrow, so it needn't be nearer the real one than the gap without."], "values": {"host_band_gap_eV": 5.09, "stable_charges": [2, 0], "further_charges_may_be_stable": true, "transition_levels": [{"charges": "+2/0", "above_valence_band_eV": 3.4, "below_conduction_band_eV": 1.7}], "formation_energy_with_fermi_level_at_valence_band_top_eV": {"+2": -4.8, "+1": -1.34, "0": 2.0, "-1": 7.18}, "formation_energy_with_fermi_level_in_mid_gap_eV": 0.3, "growth_for_these_energies": {"favours_the_defect": "most", "chemical_potentials_from_elements_at_0_K_eV": {"O": -3.25}, "in_equilibrium_with": ["elemental Cd", "solid Ba₄Ta₂O₉ from the Materials Project", "solid Ba₅Ta₄O₁₅ from the Materials Project"]}, "opposite_growth": {"chemical_potentials_from_elements_at_0_K_eV": {"O": -1.1}, "in_equilibrium_with": ["O₂ gas at 1000 K and 1 bar"], "adds_to_formation_energy_eV": 2.15}, "capture_of_a_carrier": {"charge_before": 0, "captures": "hole", "zero_phonon_line_eV": 3.34, "relaxation_energy_eV": 1.29, "mean_phonon_energy_meV": 44, "huang_rhys_factor": 29.2, "classical_barrier_to_nonradiative_capture_eV": 0.81, "emission_peak_if_radiative_eV": 2.04, "emission_width_at_300_K_eV": 0.68}}, "structure": {"cell": {"a": 5.885, "c": 7.273}, "sites": [["Ba", "1a", 0, 0, 0], ["Ba", "2d", "1/3", "2/3", 0.3369], ["Cd", "1b", 0, 0, 0.5], ["Ta", "2d", "1/3", "2/3", 0.832], ["O", "3e", 0.5, 0, 0], ["O", "6i", 0.1767, 0.8233, 0.6864]], "relaxed_in": "r²SCAN", "starting_structure": "a calculated one from the Materials Project"}, "ground_state": {"method": "r²SCAN", "program": "our DFT code", "energy_above_hull_meV_per_atom": 0, "magnetic_order": "none"}, "notes_on_the_results": {"notes": ["Charges from +2 to −2 were calculated, in a supercell of 90 atoms whose images lie 10.2 Å apart. There, at one mean-value k-point, away from Γ, VASP relaxed 13 defect structures with PBEsol, and then, with r²SCAN, the best at each charge that the defect held. A relaxation stops, often at its first step in the second functional, once it is predicted to gain under 4 meV more in the first or 8 meV in the second, and that gain is counted. One that runs out of steps may have up to 50 meV left. The size correction (after Kumagai and Oba) uses a static permittivity of 32 to 52 by axis. Of two sites it is on the one that is lowest at a charge of +2, by 0.73 eV in PBEsol. Its other charges were started only there, and on another site its levels may differ.", "Aligned by the mean electrostatic potential, HSE06's valence-band top lies 0.74 eV below r²SCAN's, and its conduction-band bottom 0.28 eV above r²SCAN's, whose gap is 4.07 eV with the supercell's settings. These values leave out spin–orbit coupling, which narrows the ground state's gap by 0.14 eV. Unless it is said below, a deep level stays put while those edges move, so its depth changes by that edge's shift.", "The level (+2/0) takes more than one electron at once, but there the charge +1 lies 0.06 eV higher, so near that a negative U isn't shown. No negative state was found to be stable in the gap (though the crossing (0/−1) lies only 0.08 eV inside the conduction band).", "At a charge of +2, its nearest Ta (at first 1.92 Å away) moves about 0.15 Å outwards, and its nearest Cd (at first 2.25 Å away) moves about 0.05 Å outwards. At a charge of 0, its nearest Ta (at first 1.92 Å away) moves about 0.05 Å outwards, and its nearest Cd (at first 2.25 Å away) moves about 0.85 Å inwards.", "At a charge of 0 the defect can capture a hole from the valence-band top, which frees 3.34 eV. The atoms then move, by 6.8 amu^½ Å in mass-weighted distance, and give 1.29 eV to phonons, so the emission peaks at 2.04 eV. Of that relaxation, 0.32 eV is the correction for the cell's size, mostly for the ions' polarisation beyond it. The motion and its forces are only those within the cell. By the forces that set off that motion, the phonons' mean energy is 44 meV, and so the Huang–Rhys factor is 29. That makes the band 0.56 eV wide at half its height in the cold, and 0.68 eV at 300 K. The two states' parabolas cross 0.81 eV up, which is the classical barrier to capture without light. Any error in HSE06's gap passes into these energies. This capture is at the level (+1/0), 3.34 eV above the valence-band top and 1.76 eV below the conduction-band bottom. That isn't among the levels above, since the state at a charge of +1 misses being stable by 0.06 eV where it comes nearest. In that state, with one unpaired electron and 38% of the atoms' spin on one Cd and one Ta, its nearest Ta (at first 1.92 Å away) moves about 0.1 Å outwards, and its nearest Cd (at first 2.25 Å away) moves about 0.25 Å inwards. Stiff modes rule the phonons' mean energy, so the Huang–Rhys factor is a lower bound. The hole is taken from its band's edge, though by this method it first traps itself in this crystal, by 0.72 eV, which would lower the zero-phonon line by as much. In our tests in GaN, this method's emission peaks were 0.15 to 0.9 eV too low.", "O₂ is taken as no richer than at 1000 K and 1 bar, and all else is at 0 K. With the Fermi level less than 2.40 eV above the valence-band top its energy is below zero, so it would form until it had pushed the Fermi level back.", "At a charge of −1, where it isn't stable, the last carriers may be the band's own, which only so small a cell holds near the defect. In such a compound of Ta, HSE06's gap may be too wide as well as too narrow, and the levels' depths err with it. The edges' error also passes into the formation energies of charged states, and of those with a shallow or localised carrier."]}, "run_times": {"this_property": ["Our DFT code, r²SCAN single point (15 atoms, 4×4×4 k-mesh): 4 s on 4 vCPUs (AMD EPYC 9R45).", "Our DFT code, HSE06 single point with band energies (15 atoms, 36 k-points, bands at 3 k-points): 76 s on 16 vCPUs (Intel Xeon).", "Our DFT code, r²SCAN single point with band energies (15 atoms, 100 k-points, bands at 4 k-points): 16 s on 4 vCPUs (Intel Xeon).", "Our DFT code, r²SCAN DFPT Γ-point phonons, permittivity and Born charges with their ground state (15 atoms, 4×4×4 k-mesh, further k-points of its own for the field's response): 34 s on 16 vCPUs (AMD EPYC).", "pydefect, finite-size charge corrections, 15 runs: 2 to 4 s each on 4 vCPUs (AMD EPYC), summing to 34 s.", "Its runs, timed or not, include those on the perfect crystal, and any on an element, but not those behind its hull of competing phases."]}}